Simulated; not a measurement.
{"material": "amorphous SiO₂/largely crystalline HfO₂ with an oxide layer of 75% Ac and 25% Ga", "family": "dipole layers between amorphous silica and largely crystalline hafnia", "design": {"dopant": "Ac", "codopant": "Ga", "share": 25}, "added_cations_1e14_per_cm2": {"Ac": 5.44, "Ga": 1.81}, "method": "Learned potentials made this structure. NEP89 quenched the two films, and PET-MAD relaxed them, and then, with every mass set to 25 u, melted the middle of the stack at 5000 K, held it at 3200 K for 4.5 ps, cooled it to 1400 K in 9 ps and then to 100 K, and relaxed it. r²SCAN at 500 eV (PAW, Γ point, dipole correction) then relaxed it for up to 12 steps, towards 0.12 eV/Å. Atoms tagged 0 stayed where the potentials put them, and those tagged 2 moved as one body. The undoped stacks' and crystalline oxides' values were calculated beforehand in the DFT code, with the same PAW files. A threshold shift is the vacuum step of a blank, which is the same stack with a layer of HfO₂, less this stack's.", "check_against_measurements": "This method missed its check: for six elements, differences between mean shifts were 0.32 V off, where 0.25 was allowed and predicting no change gives 0.44. That supports a large change's direction, and not its size. The other quantities are unchecked. No measured shift was compared for Ac. No measured shift was compared for Ga.", "limits": "There is no silicon channel, gate metal or fixed charge, and the layer was put at the interface by hand. The potentials have no explicit long-range electrostatics. PET-MAD's energies favour large dipoles more than r²SCAN's do, so it probably exaggerates differences between layers. The slab's free faces can set its gap. The melt's height is fixed by an assumed volume for each oxide, which the added thickness mostly repeats.", "note": "This is one small glass. Its step scatters from glass to glass by 0.6 to 1.2 V, depending on the layer, so only the mean of many is a prediction. A state's shares are as the DFT code divides it among the atoms, and another division would give other shares.", "zero_of_the_shifts": "The blank only adds HfO₂ to HfO₂, which should shift nothing, yet its vacuum step lies 0.26 ± 0.05 V from that of the stack with no layer, for an unknown cause. So the zero of these shifts is unsure by about that much, and those from the blank were mostly more negative than the measured ones.", "threshold_shift_of_all_cells_V": {"mean": -0.491, "standard_error": 0.072, "cells": 126, "mean_from_the_stack_with_no_layer": -0.238}, "r2SCAN": {"vacuum_step_hafnia_less_silica_eV": -1.272, "slab_gap_eV": 4.203, "highest_filled_state_shares": {"O": 0.95, "Si": 0.0, "Hf": 0.03, "Ac": 0.02, "Ga": 0.0}, "lowest_empty_state_shares": {"O": 0.48, "Si": 0.01, "Hf": 0.48, "Ac": 0.03, "Ga": 0.0}, "threshold_shift_V": -0.346, "largest_force_left_eV_per_angstrom": 0.078, "dopants": {"Ac": {"effective_coordination_number": 5.58, "oxygen_bond_angstrom": 2.544, "share_of_its_oxygens_on_Si": 0.39, "share_of_its_oxygens_on_Hf": 0.74}, "Ga": {"effective_coordination_number": 3.95, "oxygen_bond_angstrom": 1.847, "share_of_its_oxygens_on_Si": 0.88, "share_of_its_oxygens_on_Hf": 0.12}}, "Si_O_Si_bridges": 39, "oxygens_on_one_Si": 18, "O_O_bonds": 0}, "structure_from_the_learned_potentials": {"cell_angstrom": [10.5, 10.5, 29.0], "elements": "O O O O Si O Si O O O O O Si O O Si Si Si O Si Si O O O Si O Si O O Si O O O Si O O O O O Si Si O O Si O O O O O Si Si O O O O O O Si Si O Si O O O Si Si O O Si O O Si O O Hf Hf O O O O O O O O O Hf Hf O Hf O Hf Hf Hf Hf O O Hf O Hf O O O O O O O O Hf Hf O Hf Hf Hf O O O Hf O O O O O O Hf O Hf O O O O O O Hf Hf O O O Hf O O O O Hf Hf Ac O O O O O Ac O Ga O Ac O O Ac Ga O Ac O O Ac", "tags": "10110000110111101011100100001110110111110001000101110100000011100101001011211212112221121211122221221211121222221122222121121111121221211112221211111111111111111111", "positions_angstrom": [[3.455, 8.638, 10.101], [8.443, 6.073, 7.563], [6.279, 5.836, 12.285], [6.306, 10.418, 11.899], [9.724, 2.888, 8.044], [2.887, 0.908, 7.748], [4.263, 3.494, 6.716], [10.034, 6.24, 5.553], [0.789, 8.724, 9.88], [10.405, 1.819, 11.81], [4.219, 4.968, 6.049], [10.016, 6.503, 9.889], [3.468, 1.816, 9.042], [5.168, 6.686, 10.071], [3.49, 8.052, 12.674], [7.697, 0.242, 5.574], [9.567, 3.275, 17.261], [8.454, 5.959, 5.93], [8.427, 5.722, 13.81], [2.325, 3.828, 13.872], [6.599, 6.526, 10.86], [3.634, 6.554, 7.911], [2.22, 6.694, 5.747], [2.294, 6.419, 10.06], [1.938, 1.7, 6.662], [7.77, 4.581, 5.339], [6.352, 8.117, 5.833], [4.83, 7.526, 5.689], [7.654, 5.645, 9.97], [7.361, 9.604, 10.966], [5.945, 6.704, 14.785], [3.028, 2.708, 5.96], [8.909, 8.818, 8.737], [9.004, 5.62, 9.011], [8.655, 2.882, 6.857], [9.284, 1.884, 9.288], [8.004, 2.463, 11.625], [8.776, 10.394, 11.099], [2.394, 1.906, 10.242], [9.091, 1.56, 10.884], [7.491, 9.409, 8.217], [9.236, 10.458, 5.13], [0.541, 7.594, 7.648], [5.11, 0.937, 11.319], [6.641, 9.567, 5.101], [3.904, 3.24, 8.309], [10.012, 4.357, 8.679], [6.687, 9.816, 9.524], [6.643, 8.289, 7.416], [3.688, 7.088, 9.48], [6.811, 5.688, 13.844], [1.601, 9.934, 12.077], [7.672, 0.173, 7.208], [8.984, 2.418, 16.056], [0.144, 10.117, 7.415], [0.609, 8.67, 5.246], [5.844, 3.1, 6.545], [0.024, 8.908, 8.496], [0.727, 7.261, 6.047], [7.322, 1.73, 5.022], [0.874, 7.15, 10.41], [0.797, 7.229, 12.01], [2.375, 4.883, 12.656], [1.306, 0.767, 5.49], [0.179, 10.134, 5.785], [3.026, 9.216, 11.608], [0.671, 2.4, 7.463], [1.247, 4.316, 15.018], [3.73, 6.478, 6.314], [7.495, 7.1, 5.287], [4.853, 1.229, 9.752], [7.357, 3.101, 5.928], [7.509, 5.347, 19.909], [3.037, 8.95, 20.258], [7.515, 7.178, 23.55], [3.815, 2.525, 18.844], [1.98, 2.276, 13.455], [8.663, 1.928, 23.978], [9.805, 4.88, 16.876], [8.989, 3.679, 22.165], [7.128, 1.36, 19.198], [9.945, 1.74, 20.35], [3.413, 5.424, 23.976], [1.016, 3.675, 21.972], [0.976, 8.927, 23.931], [5.771, 9.979, 18.403], [1.668, 10.22, 19.943], [8.664, 8.926, 23.978], [6.728, 3.34, 19.785], [6.264, 3.68, 21.966], [5.309, 2.324, 14.156], [8.326, 0.368, 15.821], [0.962, 6.113, 16.205], [7.516, 3.678, 23.552], [3.419, 8.931, 23.975], [6.223, 8.929, 23.92], [4.855, 8.93, 22.445], [3.85, 3.793, 14.496], [10.107, 8.928, 22.456], [3.418, 1.928, 23.974], [6.485, 10.025, 16.587], [3.735, 3.678, 22.157], [7.986, 9.398, 14.439], [4.945, 5.858, 20.285], [7.056, 9.24, 19.944], [3.739, 7.178, 22.165], [7.105, 1.482, 14.551], [4.854, 1.93, 22.445], [7.518, 0.176, 23.552], [0.974, 1.929, 23.933], [10.106, 1.929, 22.457], [2.268, 3.676, 23.555], [8.558, 0.195, 19.882], [1.26, 9.802, 17.986], [8.988, 7.181, 22.16], [6.218, 5.429, 23.922], [2.268, 7.178, 23.556], [6.265, 7.176, 21.964], [1.017, 7.181, 21.971], [5.281, 7.993, 18.492], [3.738, 0.181, 22.158], [3.372, 2.876, 16.923], [4.279, 0.756, 14.822], [2.273, 0.177, 23.557], [4.117, 0.535, 18.223], [9.209, 5.633, 18.779], [3.898, 0.046, 11.91], [5.518, 3.761, 18.319], [5.068, 2.235, 20.38], [0.971, 5.432, 23.924], [1.6, 7.11, 14.591], [8.661, 5.431, 23.975], [4.852, 5.427, 22.447], [6.548, 7.153, 19.843], [6.222, 1.931, 23.919], [10.221, 9.269, 20.142], [10.394, 5.072, 20.263], [0.877, 3.255, 19.833], [2.187, 1.657, 19.834], [8.991, 0.178, 22.166], [1.017, 0.177, 21.976], [6.266, 0.177, 21.965], [10.091, 8.609, 17.916], [10.102, 5.431, 22.451], [2.742, 6.667, 19.626], [10.17, 7.806, 16.101], [6.482, 4.149, 14.414], [0.464, 2.716, 17.849], [8.357, 7.417, 18.581], [5.163, 2.252, 12.229], [4.637, 5.038, 16.438], [8.554, 3.571, 18.515], [1.676, 1.336, 11.827], [0.469, 6.782, 18.315], [8.892, 3.297, 13.632], [2.576, 4.146, 19.353], [2.73, 6.175, 17.08], [2.085, 1.096, 16.127], [2.293, 6.646, 12.979], [7.311, 8.002, 11.298], [10.158, 8.677, 13.767], [10.272, 0.145, 15.21], [8.899, 10.304, 17.869], [5.646, 9.18, 14.367]]}, "structure_after_r2SCAN": {"cell_angstrom": [10.5, 10.5, 29.0], "elements": "O O O O Si O Si O O O O O Si O O Si Si Si O Si Si O O O Si O Si O O Si O O O Si O O O O O Si Si O O Si O O O O O Si Si O O O O O O Si Si O Si O O O Si Si O O Si O O Si O O Hf Hf O O O O O O O O O Hf Hf O Hf O Hf Hf Hf Hf O O Hf O Hf O O O O O O O O Hf Hf O Hf Hf Hf O O O Hf O O O O O O Hf O Hf O O O O O O Hf Hf O O O Hf O O O O Hf Hf Ac O O O O O Ac O Ga O Ac O O Ac Ga O Ac O O Ac", "tags": "10110000110111101011100100001110110111110001000101110100000011100101001011211212112221121211122221221211121222221122222121121111121221211112221211111111111111111111", "positions_angstrom": [[3.49, 8.686, 9.982], [8.443, 6.073, 7.563], [6.302, 5.837, 12.244], [6.368, 10.457, 11.875], [9.724, 2.888, 8.044], [2.887, 0.908, 7.748], [4.263, 3.494, 6.716], [10.034, 6.24, 5.553], [0.794, 8.717, 9.874], [10.49, 1.775, 11.745], [4.219, 4.968, 6.049], [10.05, 6.495, 9.875], [3.502, 1.808, 9.024], [5.2, 6.712, 10.038], [3.647, 8.046, 12.51], [7.697, 0.242, 5.574], [9.897, 3.304, 17.143], [8.454, 5.959, 5.93], [8.592, 5.778, 13.612], [2.548, 3.84, 13.754], [6.618, 6.542, 10.839], [3.634, 6.554, 7.911], [2.22, 6.694, 5.747], [2.343, 6.44, 10.03], [1.938, 1.7, 6.662], [7.77, 4.581, 5.339], [6.352, 8.117, 5.833], [4.83, 7.526, 5.689], [7.673, 5.665, 9.953], [7.4, 9.615, 10.947], [6.189, 6.72, 14.733], [3.028, 2.708, 5.96], [8.908, 8.802, 8.717], [9.015, 5.627, 9.01], [8.655, 2.882, 6.857], [9.304, 1.862, 9.255], [8.098, 2.489, 11.589], [8.82, 10.388, 11.038], [2.443, 1.914, 10.215], [9.148, 1.548, 10.858], [7.491, 9.409, 8.217], [9.236, 10.458, 5.13], [0.541, 7.594, 7.648], [5.183, 0.972, 11.246], [6.641, 9.567, 5.101], [3.904, 3.24, 8.309], [10.012, 4.357, 8.679], [6.691, 9.82, 9.517], [6.643, 8.289, 7.416], [3.726, 7.117, 9.454], [6.99, 5.707, 13.74], [1.699, 9.909, 12.023], [7.672, 0.173, 7.208], [9.26, 2.454, 15.966], [0.144, 10.117, 7.415], [0.609, 8.67, 5.246], [5.844, 3.1, 6.545], [0.024, 8.908, 8.496], [0.727, 7.261, 6.047], [7.322, 1.73, 5.022], [0.914, 7.138, 10.387], [0.889, 7.147, 11.982], [2.596, 4.878, 12.523], [1.306, 0.767, 5.49], [0.179, 10.134, 5.785], [3.128, 9.234, 11.52], [0.671, 2.4, 7.463], [1.51, 4.367, 14.915], [3.73, 6.478, 6.314], [7.495, 7.1, 5.287], [4.91, 1.233, 9.672], [7.357, 3.101, 5.928], [7.889, 5.362, 19.792], [3.398, 8.997, 20.16], [7.922, 7.189, 23.408], [4.184, 2.538, 18.726], [2.09, 2.304, 13.369], [9.07, 1.94, 23.836], [10.11, 4.908, 16.756], [9.396, 3.691, 22.023], [7.491, 1.36, 19.079], [10.323, 1.755, 20.215], [3.819, 5.436, 23.833], [1.422, 3.687, 21.83], [1.383, 8.939, 23.788], [6.088, 10.024, 18.372], [2.046, 10.258, 19.776], [9.071, 8.938, 23.836], [7.098, 3.368, 19.645], [6.67, 3.692, 21.823], [5.559, 2.338, 14.032], [8.566, 0.407, 15.727], [1.289, 6.145, 16.09], [7.922, 3.689, 23.409], [3.825, 8.943, 23.832], [6.629, 8.941, 23.777], [5.261, 8.942, 22.302], [4.063, 3.754, 14.364], [10.513, 8.94, 22.314], [3.824, 1.94, 23.832], [6.751, 10.105, 16.556], [4.141, 3.689, 22.015], [8.17, 9.44, 14.375], [5.342, 5.83, 20.173], [7.426, 9.237, 19.856], [4.146, 7.19, 22.023], [7.353, 1.528, 14.466], [5.261, 1.941, 22.302], [7.925, 0.188, 23.409], [1.38, 1.941, 23.79], [10.513, 1.94, 22.315], [2.675, 3.688, 23.412], [8.928, 0.208, 19.756], [1.61, 9.815, 17.834], [9.394, 7.193, 22.017], [6.625, 5.44, 23.78], [2.675, 7.189, 23.413], [6.672, 7.188, 21.821], [1.424, 7.192, 21.829], [5.612, 8.023, 18.413], [4.145, 0.192, 22.016], [3.742, 2.859, 16.82], [4.513, 0.778, 14.689], [2.68, 0.189, 23.414], [4.412, 0.53, 18.187], [9.577, 5.657, 18.668], [3.959, 0.087, 11.805], [5.9, 3.739, 18.179], [5.459, 2.236, 20.257], [1.377, 5.444, 23.781], [1.88, 7.159, 14.483], [9.067, 5.442, 23.832], [5.258, 5.439, 22.304], [6.921, 7.17, 19.702], [6.629, 1.942, 23.776], [10.602, 9.29, 20.01], [10.78, 5.101, 20.138], [1.251, 3.286, 19.682], [2.543, 1.701, 19.735], [9.398, 0.189, 22.023], [1.423, 0.188, 21.833], [6.672, 0.189, 21.823], [10.433, 8.628, 17.789], [10.509, 5.443, 22.308], [3.126, 6.696, 19.459], [10.444, 7.792, 16.005], [6.697, 4.172, 14.323], [0.813, 2.749, 17.695], [8.705, 7.428, 18.46], [5.261, 2.299, 12.117], [4.974, 5.015, 16.31], [8.93, 3.577, 18.433], [1.762, 1.314, 11.792], [0.817, 6.809, 18.198], [9.149, 3.353, 13.558], [2.943, 4.168, 19.2], [3.07, 6.235, 16.917], [2.33, 1.146, 15.988], [2.474, 6.636, 12.856], [7.319, 8.019, 11.277], [10.321, 8.659, 13.705], [10.491, 0.158, 15.122], [9.224, 10.3, 17.763], [5.845, 9.2, 14.354]]}, "run_times": ["melt and quench of 2 cells with the learned potential PET-MAD, 64 runs (164 atoms): 3,773 to 7,438 s each on 4 vCPUs (AMD EPYC).", "r²SCAN relaxation, 128 runs (164 atoms): 340 to 8,489 s each on 16 vCPUs (AMD EPYC, Intel Xeon).", "HSE06 single point, 4 runs (164 atoms): 819 to 1,460 s each on 16 vCPUs (AMD EPYC)."]}